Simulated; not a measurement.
{"formula": "CaAu2F12", "space_group": "P-4m2", "property": "Seebeck coefficient against doping and temperature", "of": {"carriers": "electrons"}, "method": {"name": "Boltzmann equation at a constant relaxation time, on r²SCAN's bands with spin–orbit coupling and without rVV10", "program": "The DFT code and BoltzTraP2 26.3.1"}, "notes": ["BoltzTraP2 interpolated the bands from 42 k-points that symmetry leaves distinct, and misses further points near the edges by about 1 meV.", "Each mass is that of one parabolic band with as many electrons and the same conductivity or Seebeck coefficient.", "The values without an axis are for grains of all orientations side by side.", "While one sign of carrier conducts, the coefficient depends on how the relaxation time changes with energy, and not on its length. The second set of values has scattering in proportion to the density of states, which in doped crystals missed measurements by more, nearly always falling short, and sometimes had the wrong sign.", "The highest power factor is sought among the dopings of 10¹⁷ to 10²¹ per cm³ that give the coefficient the carriers' own sign, and leave the Fermi level within 0.5 eV of the gap.", "Doping only moves the Fermi level in the static crystal's bands, which is crude at 10²¹ per cm³. Phonon drag and polarons are left out, and whether the crystal can be so doped or so heated isn't calculated.", "The remaining notes are on the crystal's structure and ground state.", "A real form can lie above another if it is made at high pressure or temperature. DFT can also misrank two forms, as r²SCAN puts rutile above anatase, and hcp Co above bcc.", "In our tests on compounds of Rh, Ir, Pd, Pt or Au with oxygen or a halogen, the gap in r²SCAN+rVV10 was typically 30 to 50% narrower than HSE06's, which may itself be too wide."], "caution": "Some of these results are doubtful; see the notes after them.", "values": {"net_doping_per_cm3": [1e+18, 1e+19, 1e+20, 1e+21], "seebeck_coefficient_microvolt_per_K": {"300 K": [-585, -389, -209, -86], "600 K": [-709, -511, -317, -145], "900 K": [-768, -569, -372, -183]}, "seebeck_coefficient_with_scattering_by_density_of_states_microvolt_per_K": {"300 K": [-498, -301, -121, -11], "600 K": [-612, -415, -221, -58], "900 K": [-688, -489, -293, -114]}, "seebeck_coefficient_by_axis_microvolt_per_K": {"a": {"300 K": [-592, -396, -216, -96], "600 K": [-720, -522, -328, -154], "900 K": [-774, -576, -378, -187]}, "c": {"300 K": [-572, -376, -193, -57], "600 K": [-681, -483, -289, -115], "900 K": [-749, -551, -354, -170]}}, "conductivity_over_relaxation_time_1e18_per_ohm_m_s": {"300 K": [0.014, 0.14, 1.3, 9.6], "600 K": [0.0094, 0.094, 0.91, 7.2], "900 K": [0.0063, 0.063, 0.62, 5.2]}, "conductivity_over_relaxation_time_by_axis_1e18_per_ohm_m_s": {"a": {"300 K": [0.014, 0.14, 1.3, 11], "600 K": [0.01, 0.1, 0.99, 8.2], "900 K": [0.0071, 0.071, 0.7, 6.1]}, "c": {"300 K": [0.014, 0.14, 1.3, 7.5], "600 K": [0.0079, 0.078, 0.75, 5.1], "900 K": [0.0047, 0.047, 0.45, 3.6]}}, "fermi_level_above_the_conduction_band_bottom_eV": {"300 K": [-0.11, -0.05, 0.02, 0.13], "600 K": [-0.29, -0.18, -0.05, 0.09], "900 K": [-0.52, -0.34, -0.16, 0.04]}, "conductivity_mass_in_electron_masses": {"300 K": [2.0, 2.0, 2.1, 2.9], "600 K": [3.0, 3.0, 3.1, 3.9], "900 K": [4.5, 4.5, 4.6, 5.4]}, "seebeck_mass_in_electron_masses": {"300 K": [2.0, 2.1, 2.2, 3.0], "600 K": [2.7, 2.7, 2.7, 2.9], "900 K": [2.8, 2.8, 2.8, 2.8]}, "highest_power_factor_over_relaxation_time_1e10_W_per_m_K2_s": {"300 K": 7.6, "600 K": 15, "900 K": 18}, "doping_at_that_power_factor_per_cm3": {"300 K": 5e+20, "600 K": 7e+20, "900 K": 1e+21}, "seebeck_coefficient_at_that_power_factor_microvolt_per_K": {"300 K": -115, "600 K": -166, "900 K": -186}, "gap_of_these_bands_eV": 2.09}, "structure": {"cell": {"a": 6.015, "c": 6.465}, "sites": [["Ca", "1a", 0, 0, 0], ["Au", "2g", 0, 0.5, 0.2391], ["F", "2g", 0, 0.5, 0.5316], ["F", "2g", 0, 0.5, 0.9435], ["F", "8l", 0.2066, 0.2579, 0.2282]], "relaxed_in": "r²SCAN+rVV10", "starting_structure": "a calculated one from the Materials Project"}, "ground_state": {"method": "r²SCAN+rVV10", "program": "dft", "energy_above_hull_meV_per_atom": 34, "magnetic_order": "none"}, "notes_on_the_results": {"notes": ["The bands have a gap of 2.09 eV, against a gap of 2.18 eV without spin–orbit coupling.", "Within 0.3 eV of their bottom, the conduction bands have minima at M (one valley), at M (one valley, 0.07 eV higher) and at Γ (one valley, 0.21 eV higher). Valleys with a barrier of under 15 meV between them count as one.", "The remaining notes are on the crystal's structure and ground state.", "The crystal lies 34 meV per atom above another structure of this formula, one built by analogy in space group C2."], "on_the_method": {"known_error": "In our only tests with gaps over 1 eV in r²SCAN, on three oxides and TiCoSb, whose gaps reach 2.2 eV, it fell short of all 14 measured coefficients, typically by a third."}}, "run_times": {"this_property": ["r²SCAN single point, 2 runs (15 atoms): 10 s (36 k-points) and 17 s (144 k-points) on 4 vCPUs (AMD EPYC).", "r²SCAN single point with band energies, 2 runs (15 atoms, 36 k-points): 17 s (bands at 27 k-points) and 22 s (bands at 54 k-points) on 4 vCPUs (AMD EPYC).", "r²SCAN+SOC single point with band energies, 2 runs (15 atoms, 36 k-points): 28 s (bands at 26 k-points) and 34 s (bands at 52 k-points) on 16 vCPUs (AMD EPYC).", "BoltzTraP2, band interpolation and Boltzmann transport (15 atoms, 22 bands, 42 irreducible k-points): 6 s on 4 vCPUs (AMD EPYC).", "BoltzTraP2, band interpolation and search for valleys (15 atoms, 22 bands, 42 irreducible k-points): 2 s on 4 vCPUs (AMD EPYC).", "Together these used 21 vCPU-minutes."]}}